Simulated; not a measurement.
{"reaction": "SnF4(NH3) → SnF4 + NH3", "what": "Loss of NH3 from amminetetrafluorotin as a neutral molecule, in the gas", "ligands": {"NH3": "ammine"}, "about": "Each species is calculated as one uncharged molecule in vacuum, in its lowest form found, whatever its form in a real solid, liquid or vapour. Molecules are chosen to fill series, and some have never been made.", "series": ["Loss of NH3 from MF4(NH3) as a neutral molecule, in the gas", "Loss of L from SnF4L as a neutral molecule, in the gas"], "method": {"program": "The DFT code, in Gaussian basis sets, with all electrons and scalar relativity (X2C).", "structures": "Shapes, conformers and spins were searched with the learned potential OrbMol-v2. The lowest few of each spin were then relaxed in PBE0-D3(BJ), which also gave the harmonic vibrations. That used x2c-TZVPPall on C and H, and the energies' basis on other atoms.", "energies": "Single points on those structures, each with a search for lower electronic states, in x2c-TZVPPall (quadruple zeta from K on) with added diffuse functions, and with no counterpoise correction. Open shells are unrestricted, and so is a singlet where that lowers it. Each species has the spin that is lowest in ωB97M-V, which is the main method. ωB97M(2) is a double hybrid.", "CCSD(T)": "On restricted Hartree–Fock orbitals, in x2c-TZVPPall, plus MP2's change on going to x2c-QZVPPall with added diffuse functions. Hf to Hg instead have cc-pwCVTZ-PP and cc-pwCVQZ-PP, with core potentials. The valence is correlated, with any shells just under it, and the rest is frozen. It isn't extrapolated to a complete basis.", "thermal_terms": "An ideal gas at 1 bar, of rigid rotors with PBE0-D3(BJ)'s unscaled harmonic vibrations. The entropy of modes under about 100 cm⁻¹ is damped by Grimme's formula. Only one conformer counts, so entropies and free energies of floppy molecules are rough. All the methods share these terms, and the spin–orbit shift.", "charges_and_bond_orders": "Intrinsic charges and spin populations come from the DFT code's own form of intrinsic atomic orbitals, and bond orders are Wiberg–Mayer indices in similar orbitals.", "spin_orbit_coupling": "Its shift is that of self-consistent two-component PBE0, in a triple-zeta basis with spin–orbit core potentials on heavy atoms. A light degenerate radical has its first-order lowering instead, and a free F, Cl or Br atom has its hydride's shift plus that lowering (an atom's from the DFT code's built-in PBE atom)."}, "check_against_measurements": "This reaction counts as unchecked, as the check had too few cases like it. On 25 measured binding enthalpies of neutral ligands (mostly CO on transition metals, and amines and ethers on group 13), ωB97M-V is off by a mean of 13 kJ/mol (12%), and misses the marks that were set beforehand.", "check_of_the_search": "Of 139 random reactions that were searched again, with 2.5 times the effort and other random starts, 0 of 263 species and 2 of 32 saddles came out over 4 kJ/mol lower. The largest fall in a barrier was 41 kJ/mol (13%). The reaction enthalpies moved by a mean of 0.1 kJ/mol (0.04%). That leaves out 1 whose repeat hadn't ended.", "products_less_reactants": {"enthalpy_at_298_K_kJ_per_mol": {"ωB97M-V": 115.4, "PBE0-D3(BJ)": 115.0, "r²SCAN-D4": 120.3, "ωB97M(2)": 114.1, "CCSD(T)": 112.7}, "agreement": "The 5 values agree on its sign. They span 8 kJ/mol, or 7% of ωB97M-V's.", "its_parts_kJ_per_mol": {"ωB97M-V electronic energy": 124.6, "spin–orbit shift": -0.1, "PBE0-D3(BJ) zero-point energy": -12.2, "heating to 298 K": 3.0}, "PBE0-D3(BJ)_entropy_at_298_K_J_per_mol_K": 134, "ωB97M-V_Gibbs_energy_at_1_bar_kJ_per_mol": {"298 K": 75, "500 K": 48, "700 K": 20}, "D3(BJ)_dispersion's_part_of_PBE0's_value_kJ_per_mol": 6.7}, "the_broken_bond_in_PBE0-D3(BJ)": {"ligand": "NH3", "distances_Å": {"Sn–N": 2.257}, "bond_order": 0.4, "relaxed_force_constant_N_per_m": 110, "ligand's_intrinsic_charge_e": 0.27, "ligand's_Bader_charge_e": 0.18, "electronic_energy_to_part_the_unrelaxed_fragments_kJ_per_mol": 164, "their_relaxation_afterwards_kJ_per_mol": {"the rest": -39, "the ligand": -1}}, "ceilings_on_the_rate": {"method": "A rough ceiling, as no path was searched: the equilibrium constant, times the rate at which the two products would rejoin if every collision of hard spheres 5 Å across did so, and at most kT/h. A barrier to rejoining, a change of spin or the need to line up makes the real rate lower, perhaps by powers of ten. It's the forward rate alone, in the high-pressure limit, so a small molecule at a reactor's pressure can be far slower, and a surface far faster. The rates aren't checked against measurements, and an error of 10 kJ/mol changes one 8-fold at 300 °C. The methods share their entropies, whose error can be tenfold too, and isn't in the spread.", "200 °C": {"log10_of_the_rate_per_s": {"ωB97M-V": 4.3, "PBE0-D3(BJ)": 4.4, "r²SCAN-D4": 3.8, "ωB97M(2)": 4.5, "CCSD(T)": 4.6}, "spread_across_methods_in_powers_of_ten": 0.8, "in_ωB97M-V": {"set_by": "the products' parting", "ΔH_kJ_per_mol": 114, "log10_of_the_prefactor_of_exp(−ΔH/RT)_per_s": 16.9}}, "300 °C": {"log10_of_the_rate_per_s": {"ωB97M-V": 6.5, "PBE0-D3(BJ)": 6.5, "r²SCAN-D4": 6.1, "ωB97M(2)": 6.6, "CCSD(T)": 6.8}, "spread_across_methods_in_powers_of_ten": 0.7, "in_ωB97M-V": {"set_by": "the products' parting", "ΔH_kJ_per_mol": 113, "log10_of_the_prefactor_of_exp(−ΔH/RT)_per_s": 16.8}}, "400 °C": {"log10_of_the_rate_per_s": {"ωB97M-V": 8.0, "PBE0-D3(BJ)": 8.1, "r²SCAN-D4": 7.7, "ωB97M(2)": 8.1, "CCSD(T)": 8.3}, "spread_across_methods_in_powers_of_ten": 0.6, "in_ωB97M-V": {"set_by": "the products' parting", "ΔH_kJ_per_mol": 111, "log10_of_the_prefactor_of_exp(−ΔH/RT)_per_s": 16.7}}}, "species": [{"species": "SnF4(NH3)", "name": "amminetetrafluorotin", "formula": "H3F4NSn", "spin": "singlet", "starts_relaxed": {"by the learned potential": 32, "by DFT, until clearly higher": 3}, "in_PBE0-D3(BJ)": {"bonds_to_the_centre": [{"ligand": "F", "count": 3, "distances_Å": {"Sn–F": 1.912}, "bond_order": 0.58, "relaxed_force_constant_N_per_m": 361, "ligand's_intrinsic_charge_e": -0.61}, {"ligand": "F", "count": 1, "distances_Å": {"Sn–F": 1.895}, "bond_order": 0.63, "relaxed_force_constant_N_per_m": 404, "ligand's_intrinsic_charge_e": -0.58}, {"ligand": "NH3", "count": 1, "distances_Å": {"Sn–N": 2.257}, "bond_order": 0.4, "relaxed_force_constant_N_per_m": 110, "ligand's_intrinsic_charge_e": 0.27}], "angles_degrees": {"F–Sn–F": [98, 118], "F–Sn–N": [82, 180]}, "centre's_charge_e": {"intrinsic": 2.14, "Bader": 2.71}, "dipole_moment_D": 6.66, "highest_filled_level_eV": -10.73, "orbital_gap_eV": 8.61, "zero_point_energy_kJ_per_mol": 123.9, "entropy_at_298_K_J_per_mol_K": 383, "strongest_harmonic_infrared_bands_[cm⁻¹,km/mol]": [[235, 84], [650, 86], [665, 224], [1200, 182], [3622, 132]], "atoms_Å": "Sn 0.000 0.000 0.000; F 1.124 -1.341 -0.769; F -0.477 1.503 -1.080; F -1.643 -0.938 -0.112; F 0.050 0.235 1.896; N 1.957 1.117 0.131; H 1.892 1.979 -0.399; H 2.699 0.542 -0.250; H 2.161 1.333 1.101"}}, {"species": "SnF4", "name": "tin tetrafluoride", "formula": "F4Sn", "spin": "singlet", "starts_relaxed": {"by the learned potential": 16, "by DFT, until clearly higher": 3}, "in_PBE0-D3(BJ)": {"bonds_to_the_centre": [{"ligand": "F", "count": 4, "distances_Å": {"Sn–F": 1.878}, "bond_order": 0.66, "relaxed_force_constant_N_per_m": 445, "ligand's_intrinsic_charge_e": -0.56}], "angles_degrees": {"F–Sn–F": [109, 110]}, "centre's_charge_e": {"intrinsic": 2.25, "Bader": 2.73}, "dipole_moment_D": 0.01, "highest_filled_level_eV": -12.44, "orbital_gap_eV": 8.8, "zero_point_energy_kJ_per_mol": 21.2, "entropy_at_298_K_J_per_mol_K": 325, "strongest_harmonic_infrared_bands_[cm⁻¹,km/mol]": [[183, 129], [686, 277]], "atoms_Å": "Sn 0.000 0.000 0.000; F -1.340 -0.125 -1.311; F -0.674 0.909 1.499; F 1.472 0.939 -0.695; F 0.541 -1.726 0.506"}}, {"species": "NH3", "name": "ammonia", "formula": "H3N", "smiles": "N", "spin": "singlet"}], "run_times": ["search over shapes, conformers and spins, with the learned potential OrbMol-v2, 3 runs (4 to 9 atoms): 11 to 43 s each on 4 vCPUs (AMD EPYC).", "PBE0-D3(BJ) relaxations and vibrations, in the DFT code, 3 runs (4 to 9 atoms): 7 to 350 s each on 4 vCPUs (AMD EPYC).", "single points in four functionals, with PBE0's charges and bond orders, in the DFT code, 3 runs (4 to 9 atoms): 15 to 108 s each on 4 vCPUs (AMD EPYC).", "PBE0 single points without and with spin–orbit coupling, in the DFT code, 3 runs (4 to 9 atoms): 3 to 12 s each on 4 vCPUs (AMD EPYC).", "CCSD(T) in a triple-zeta basis, and MP2 in a quadruple-zeta one, in the DFT code (9 atoms): 48 s on 16 vCPUs (AMD EPYC).", "CCSD(T) in a triple-zeta basis, and MP2 in a quadruple-zeta one, in the DFT code (5 atoms): 23 s on 8 vCPUs (AMD EPYC).", "CCSD(T) in a triple-zeta basis, and MP2 in a quadruple-zeta one, in the DFT code (4 atoms): 3 s on 4 vCPUs (AMD EPYC).", "PBE0-D3(BJ) single points of the two unrelaxed fragments, in the DFT code (5 atoms): 8 s on 4 vCPUs (AMD EPYC)."]}